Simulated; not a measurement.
{"formula": "CsKHgO2", "space_group": "I4mm", "property": "band gap", "method": {"name": "HSE06, without phonons or spin–orbit coupling, but for the values that name the coupling", "program": "dft", "known_error": "In our tests on 150 semiconductors to which it gave 1 to 4 eV, HSE06 missed the measured gap by 0.3 eV on average, and was up to about 1 eV too narrow in ionic ones."}, "notes": ["HSE06's band edges were sought on its k-mesh, at points where the ground state's bands lie at or near their edges, and where its own levels pointed to a narrower gap. So a place that symmetry doesn't fix is usually taken from those bands, and is only rough.", "The change that spin–orbit coupling makes to the gap is from HSE06 made self-consistent with it.", "In our tests on 16 gaps under 4 eV, HSE06 with the coupling was 0.2 eV narrower than measured on average, and it can be 1 eV narrower in an ionic crystal.", "Coordinates of k are in the reciprocal axes of the conventional cell."], "values": {"band_gap_eV": 3.41, "gap_type": "indirect", "valence_top_at": "zone-boundary point k = (0.5, 0.5, 0)", "conduction_bottom_at": "near k = (0.45, 0, 0)", "least_direct_gap_eV": 3.58, "least_direct_gap_at": "Γ", "band_gap_with_spin_orbit_eV": 3.36, "least_direct_gap_with_spin_orbit_eV": 3.55}, "structure": {"cell": {"a": 4.205, "c": 14.334}, "sites": [["Cs", "2a", 0, 0, 0], ["K", "2a", 0, 0, 0.3355], ["Hg", "2a", 0, 0, 0.6671], ["O", "2a", 0, 0, 0.5299], ["O", "2a", 0, 0, 0.8044]], "relaxed_in": "r²SCAN", "starting_structure": "a calculated one from the Open Quantum Materials Database"}, "ground_state": {"method": "r²SCAN", "program": "dft", "energy_above_hull_meV_per_atom": 41, "band_gap_eV": 2.48, "band_gap_with_spin_orbit_eV": 2.44, "magnetic_order": "none"}, "run_times": {"this_property": ["HSE06 single point with band energies, 2 runs (5 atoms): 7 s (32 k-points, bands at 1 k-point) and 13 s (64 k-points, bands at 3 k-points) on 16 vCPUs (Intel Xeon).", "HSE06+SOC single point with band energies (5 atoms, 32 k-points, bands at 1 k-point): 30 s on 16 vCPUs (Intel Xeon).", "Together these used 13 vCPU-minutes."]}}